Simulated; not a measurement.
{"formula": "Ba2ZrO4", "space_group": "Pbam", "property": "electronic permittivity and Born charges", "method": {"name": "HSE06 perturbation theory, with the ions held, on the structure from r²SCAN", "program": "dft", "known_error": "In our tests of HSE06 on 19 crystals without moments, the electronic permittivity was typically 2% from the measured one, and at worst 35% too low."}, "notes": ["Those differ slightly, which adds to the error of any difference between the runs, and can by itself fail a check.", "The indices and the reflectance, at normal incidence, hold well below the gap and above the vibrations, and the polarisability is by Clausius and Mossotti's relation. A single permittivity is a mean over directions, and the single index and the reflectance follow from the mean electronic permittivity. The principal indices are listed lowest first, and the birefringence is their spread.", "Tensors have x along a and y in the plane of a and b, and a Born tensor is that of the atom at its site's listed position, with a row for each direction of the field. An element's sites are numbered in the structure's order.", "The remaining notes are on the crystal's structure and ground state.", "The gap in r²SCAN is typically 20 to 30% too narrow, by our tests."], "caution": "Some of these results are doubtful; see the notes after them.", "values": {"electronic_permittivity": 3.89, "refractive_index": 1.97, "principal_refractive_indices": [1.953, 1.954, 2.007], "birefringence": 0.055, "reflectance_below_the_gap": 0.107, "electronic_polarisability_Å3_per_formula_unit": 13.9, "electronic_permittivity_tensor": [[3.81, 0, 0], [0, 3.82, 0], [0, 0, 4.03]], "born_charges_e": [{"site": "Ba", "mean": 2.72, "tensor": [[3.16, 0.34, 0], [0.51, 2.58, 0], [0, 0, 2.42]]}, {"site": "Zr", "mean": 4.97, "tensor": [[3.69, -0.53, 0], [-0.73, 5.13, 0], [0, 0, 6.09]]}, {"site": "O1", "mean": -2.57, "tensor": [[-2.56, -0.38, 0], [-0.31, -2.03, 0], [0, 0, -3.12]]}, {"site": "O2", "mean": -2.64, "tensor": [[-2.45, 0.25, 0], [0.48, -3.12, 0], [0, 0, -2.35]]}]}, "structure": {"cell": {"a": 6.436, "b": 10.703, "c": 3.453}, "sites": [["Ba", "4g", 0.0628, 0.3228, 0], ["Zr", "2b", 0, 0, 0.5], ["O", "4g", 0.1985, 0.0474, 0], ["O", "4h", 0.1279, 0.8227, 0.5]], "relaxed_in": "r²SCAN", "starting_structure": "a guess, made by putting other elements into a known structure and scaling its cell"}, "ground_state": {"method": "r²SCAN", "program": "dft", "energy_above_hull_meV_per_atom": 120, "magnetic_order": "none"}, "notes_on_the_results": {"notes": ["The field's k-mesh was a little too coarse. So HSE06's response is corrected by two thirds of the change that r²SCAN shows from that mesh to a converged one, since HSE06's electronic permittivity changed by about that share in our tests. Uncorrected, the mean electronic permittivity is 3.84.", "The structure's stability wasn't tested in HSE06. In r²SCAN a vibration at Γ is imaginary, at 59i cm⁻¹.", "The remaining notes are on the crystal's structure and ground state.", "The crystal lies 120 meV per atom above another structure of this formula, a measured one (COD 1534861) in space group I4/mmm."]}, "run_times": {"this_property": ["HSE06 single point (14 atoms, 12 k-points): 10 s on 16 vCPUs (AMD EPYC).", "HSE06 DFPT permittivity and Born charges with their ground state (14 atoms, 12 k-points): 6.0 min on 16 vCPUs (AMD EPYC).", "r²SCAN DFPT permittivity and Born charges with their ground state (14 atoms, 12 k-points): 54 s on 4 vCPUs (AMD EPYC).", "r²SCAN DFPT permittivity and Born charges with their ground state (14 atoms, 48 k-points, further k-points of its own for the field's response): 12 s on 16 vCPUs (AMD EPYC).", "Together these used 1.8 vCPU-hours."]}}